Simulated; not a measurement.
{"formula": "TaMn2Al5", "space_group": "I4/mmm", "property": "magnetocrystalline anisotropy and orbital moments", "method": {"name": "r²SCAN with spin–orbit coupling, in the projected form, by second variation, summed by tetrahedra", "program": "dft", "known_error": "On 20 ferromagnetic metals in our tests, given their measured structures and orders, it had the measured easy direction for 16 and the anisotropy constant within a factor of two for 10, but another order can reverse its sign. r²SCAN has no unique form for spins that can tilt. On 60 random magnets with small cells, in the DFT code but with smearing, older PAW data and coarser k-meshes, the spin–orbit part in its multicollinear form, which we trust less, differed from the projected form's by a median of 21%, and had the other sign for 6. In the projected form, second variation came within 10% of self-consistent runs for 56 of the 58 of those that had both."}, "notes": ["With so heavy an element, second variation can be a third off a self-consistent result.", "The anisotropy is for 0 K, and includes the dipolar energy. We haven't tested the orbital moments against measurements.", "An element's sites are numbered as they come in the structure.", "The remaining notes are on the crystal's structure and ground state.", "r²SCAN can give a metal moments that are too large, or that the real one lacks, and can choose the wrong order."], "structure": {"cell": {"a": 3.889, "c": 15.355}, "sites": [["Ta", "2a", 0, 0, 0], ["Mn", "4e", 0, 0, 0.2457], ["Al", "2b", 0, 0, 0.5], ["Al", "8g", 0, 0.5, 0.136]], "relaxed_in": "r²SCAN", "starting_structure": "a calculated one from the Alexandria database"}, "values": {"anisotropy_constant_MJ_per_m3": -0.3, "anisotropy_energy_meV_per_magnetic_atom": -0.11, "easy_plane_at_right_angles_to": "c", "direction_is_clear_of_the_k_point_error": true, "field_that_turns_it_out_of_the_plane_T": 1.5, "spin_magnetisation_T": 0.51, "orbital_moments_μB": {"spins along c": {"Ta": -0.017, "Mn": 0.03}, "spins along a": {"Ta": -0.015, "Mn": 0.028}}}, "ground_state": {"method": "r²SCAN", "program": "dft", "energy_above_hull_meV_per_atom": 38, "magnetic_order": "ferromagnetic"}, "notes_on_the_results": {"notes": ["Spin–orbit coupling is added to the collinear state by second variation. In r²SCAN the spin moments within atomic spheres are Ta −0.10, Mn 2.76, Al2 −0.07 μB.", "The spins lie in the plane at right angles to c. Along c they cost 0.109 meV per magnetic atom more, so K = −0.301 MJ/m³, to within about 0.099 from the k-points and how they are summed.", "In meV per magnetic atom, the energy along a less that along c is made of +0.053 from spin–orbit coupling in second variation with smearing, −0.072 from removing the smearing and −0.090 from the dipolar fields between the atoms (without a sample's shape). Half the change in each element's spin–orbit energy is Ta −0.068, Mn +0.128, Al −0.008. That splits what two elements cause together equally between them, and would add up to the first part if second order were exact. The shares leave out what removing the smearing adds, so they are at best a rough guide to which element causes the anisotropy.", "Orbital moments are means over a site's atoms, projected on orthogonalised (Löwdin) atomic orbitals, in second variation, and positive where parallel to the atom's spin.", "As a magnet it has no easy axis, and so no magnetic hardness.", "The dipolar part is summed over the spin density of the run without spin–orbit coupling. It leaves out each atom's field on itself, taking an atom to be all the points that lie nearest to it. With touching spheres as the atoms, it would be −0.089 meV per magnetic atom, in place of −0.090.", "In its projected form, r²SCAN sees the spin density only along the direction that is being tested, so a tilt of the spins away from that direction has no exchange field.", "The finest k-mesh has 13,824 points. The directions' energies are summed on it by tetrahedra, which have no smearing but converge more slowly with the k-mesh. The density, the spin and orbital moments and the elements' shares have a Gaussian smearing of 0.1 eV. The PAW data and the cutoff, of 528 eV, are the defaults of the DFT code."]}, "run_times": {"this_property": ["r²SCAN single point (8 atoms, 512 k-points, spin-polarised): 22 s on 4 vCPUs (Intel Xeon).", "NumPy and SciPy, dipolar sum over the spin density: 4 s on 4 vCPUs (Intel Xeon).", "r²SCAN single point with force-theorem magnetic anisotropy, continued from the converged state, 3 runs (8 atoms, 512 k-points, spin-polarised): from 42 s to 4.6 min (13,824-point k-mesh for the non-self-consistent bands) on 4 vCPUs (Intel Xeon), summing to 7.8 min.", "Together these used 33 vCPU-minutes."]}}